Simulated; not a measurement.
{"formula": "Ag2Zn", "space_group": "P-3m1", "property": "relaxed structure and formation energy", "method": {"name": "r²SCAN", "program": "dft", "known_error": "On alloys and other crystals with few anions or none in our tests, it missed measured formation enthalpies by 0.05 eV per atom and volumes by 1.5% on average. Its competing phases and elements may have used any of our builds. Put on one zero, their energies agreed within 0.13 meV per atom in nine of ten, but about one magnetic run in fifty ended in another state."}, "notes": ["A learned potential took the relaxation's first steps, and DFT finished it. No distortion of lower symmetry was looked for, except any that an order of spins or orbitals brings, so the crystal may be unstable against one.", "The hull is built from a list of measured and predicted phases of these elements, in the same method. Most of those were relaxed by a learned potential and then loosely by DFT, which in a few left the potential's cell as it was.", "In our tests the cohesive energies of 22 transition metals missed by 0.4 eV per atom on average, and a compound carries its elements' errors in proportion.", "The states at the Fermi level are averaged over about 0.1 eV.", "The formation energy is relative to fcc Ag and hcp Zn."], "values": {"formation_energy_eV_per_atom": -0.007, "energy_above_hull_meV_per_atom": 31, "cohesive_energy_eV_per_atom": 2.41, "band_gap_eV": 0.0, "states_at_fermi_level_per_eV_per_atom": 0.28, "unenhanced_sommerfeld_coefficient_mJ_per_K2_per_mol_of_atoms": 0.65, "density_g_per_cm3": 9.57, "volume_Å3_per_atom": 16.25, "magnetic_order": "none", "dimensions_of_bonding": 3, "is_polar": false, "nearest_neighbours_Å": {"Ag–Zn": 2.69}, "neighbours": {"Ag": "3 Zn at 2.69 Å and 8 Ag (2 at 2.84, 3 at 2.86 and 3 at 3.02 Å)", "Zn": "6 Ag at 2.69 Å and 2 Zn at 2.84 Å"}, "lowest_mixture_of_other_formulas": [{"formula": "Ag6Zn7", "space_group": "R-3m", "share_of_atoms": 0.619, "formation_energy_eV_per_atom": -0.052, "structure_is_from": "Alexandria"}, {"formula": "Ag", "share_of_atoms": 0.381}], "energy_above_that_mixture_meV_per_atom": 25}, "structure": {"cell": {"a": 4.45, "c": 2.844}, "sites": [["Ag", "2d", "1/3", "2/3", 0.2786], ["Zn", "1a", 0, 0, 0]], "relaxed_in": "r²SCAN", "before_relaxation": {"source": "a calculated one from the Alexandria database", "space_group": "P-3m1", "cell": {"a": 4.503, "c": 2.888}, "sites": [["Ag", "2d", "1/3", "2/3", 0.2763], ["Zn", "1a", 0, 0, 0]]}}, "notes_on_the_results": {"notes": ["The crystal lies 31 meV per atom above another structure of this formula, one from Alexandria in space group P-62m. That structure has a formation energy of −0.038 eV per atom and 16.1 Å³ per atom, and is listed with 9 atoms in its primitive cell. On its own mesh of k-points, that structure's gap is zero in r²SCAN.", "No lower state came from starting with parallel spins."]}, "run_times": {"relaxation_and_ground_state": ["The learned potential PET-MAD, first guess at the structure, which DFT may not use (3 atoms): 13 s on 4 vCPUs (Intel Xeon).", "r²SCAN single point, 4 runs (3 atoms): from 6 s (200 k-points, spin-polarised) to 8 s (768 k-points, spin-polarised, light settings) on 4 vCPUs (Intel Xeon), summing to 27 s.", "r²SCAN relaxation (3 atoms, 975 k-points, 5 steps): 9 s on 4 vCPUs (Intel Xeon).", "r²SCAN relaxation (3 atoms, 4,608 k-points, 8 steps): 17 s on 16 vCPUs (Intel Xeon).", "r²SCAN single point with band energies (3 atoms, 1,050 k-points, bands at 449 k-points): 11 s on 4 vCPUs (Intel Xeon).", "Together these used 8.5 vCPU-minutes."]}}